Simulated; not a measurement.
{"formula": "VRhGa", "space_group": "P-62m", "property": "plasma frequency and Fermi velocity", "method": {"name": "r²SCAN", "program": "The DFT code and BoltzTraP2 26.3.1", "known_error": "In our tests on 28 metals, its plasma frequencies missed the measured ones by 13% in the median and were mostly too high, most of all in the magnets Fe and FeSn, at 1.7 and 2.6 times the measured."}, "notes": ["BoltzTraP2 interpolated the bands from 189 irreducible k-points. The sums over the Fermi surface are at 300 K, without spin–orbit coupling. The plasma frequency is Drude's, unscreened. All electrons are taken to have one mean free path λ, which isn't calculated. Correlations that make electrons heavier are left out.", "These are the figures of the magnetic order that is given, and can change much with that order."], "caution": "The crystal's structure or ground state is in some doubt; see the notes after the results.", "values": {"plasma_frequency_eV": 1.66, "rms_fermi_velocity_1e5_m_per_s": 2.69, "resistivity_times_mean_free_path_1e-16_ohm_m2": 54.2, "lowest_plasma_frequency_eV": 1.46, "highest_plasma_frequency_eV": 1.75, "resistivity_times_mean_free_path_along_best_axis_1e-16_ohm_m2": 52.1, "resistivity_times_mean_free_path_along_worst_axis_1e-16_ohm_m2": 58.9}, "structure": {"cell": {"a": 7.213, "c": 2.775}, "sites": [["V", "3f", 0.3615, 0, 0], ["Rh", "1a", 0, 0, 0], ["Rh", "2d", "1/3", "2/3", 0.5], ["Ga", "3g", 0.6983, 0, 0.5]], "relaxed_in": "r²SCAN", "starting_structure": "a calculated one from the Open Quantum Materials Database"}, "ground_state": {"method": "r²SCAN", "program": "dft", "energy_above_hull_meV_per_atom": 42, "magnetic_order": "antiferromagnetic"}, "notes_on_the_results": {"notes": ["The plasma frequency is 1.75 eV in the ab plane and 1.46 along c, with a root mean square of 1.66. On their own k-mesh, these sums have 0.20 states per eV and atom at the Fermi level.", "The resistivity times λ is 52.1 × 10⁻¹⁶ Ω m² in the ab plane and 58.9 along c, with a harmonic mean of 54.2.", "The remaining notes are on the crystal's structure and ground state.", "Only some starts reach its moments, and DFT often gives such a metal moments that the real one lacks, so this one's may not be real."]}, "run_times": {"this_property": ["r²SCAN single point with band energies, 5 runs (18 atoms, 441 k-points, spin-polarised): from 33 s (bands at 84 k-points) to 2.4 min (bands at 320 k-points) on 16 vCPUs, summing to 6.3 min.", "BoltzTraP2, band interpolation and Boltzmann transport, 3 runs (18 atoms, 18 bands): from 5 s (189 irreducible k-points) to 8 s (84 irreducible k-points) on 4 vCPUs, summing to 21 s.", "Together these used 1.7 vCPU-hours."]}}